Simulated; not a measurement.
{"formula": "CuMg2Ta2O8", "space_group": "C2/c", "property": "relaxed structure and formation energy", "method": {"name": "r²SCAN", "program": "dft", "known_error": "On oxides and halides in our tests, it missed measured formation enthalpies by 0.07 eV per atom and volumes by 1% on average. Its competing phases and elements may have used any of our builds. Put on one zero, their energies agreed within 0.13 meV per atom in nine of ten, but about one magnetic run in fifty ended in another state."}, "notes": ["A learned potential took the relaxation's first steps, and DFT finished it. No distortion of lower symmetry was looked for, except any that an order of spins or orbitals brings, so the crystal may be unstable against one.", "The values with spin–orbit coupling rest on a further run, with no atom moved and the spins started along c. All the others leave it out.", "The hull is built from a list of measured and predicted phases of these elements, in the same method. Most of those were relaxed by a learned potential and then loosely by DFT, which in a few left the potential's cell as it was.", "In our tests the cohesive energies of 22 transition metals missed by 0.4 eV per atom on average, and a compound carries its elements' errors in proportion.", "A label such as O1 counts that element's sites, in the structure's order.", "The formation energy is relative to fcc Cu, hcp Mg, bcc Ta and O₂ molecules.", "Our list of phases has no other structure of this formula, so none was compared.", "The relaxed crystal is itself among the listed phases, one from the Materials Project.", "r²SCAN can choose the wrong magnetic order, or give one to a crystal that really has none."], "caution": "Some of these results are doubtful; see the notes after them.", "values": {"formation_energy_eV_per_atom": -2.694, "energy_above_hull_meV_per_atom": 65, "cohesive_energy_eV_per_atom": 6.23, "band_gap_eV": 0.94, "gap_is_direct": true, "least_direct_gap_eV": 0.94, "density_g_per_cm3": 6.94, "volume_Å3_per_atom": 11.08, "magnetic_order": "ferromagnetic", "kind_of_order_is_decided_in_this_method": false, "net_moment_μB_per_formula_unit": 1.0, "formation_energy_with_spin_orbit_eV_per_atom": -2.693, "band_gap_with_spin_orbit_eV": 0.93, "dimensions_of_bonding": 3, "is_polar": false, "nearest_neighbours_Å": {"Ta–O": 1.84, "Cu–O": 1.91, "Mg–O": 1.98}, "neighbours": {"Cu": "6 O (2 at 1.91, 2 at 2.20 and 2 at 2.22 Å, the nearest two 174° apart) [CuO₆ octahedron, uneven bonds, angles 82 to 98°]", "Mg": "6 O at 1.98 to 2.40 Å [MgO₆ octahedron, uneven bonds, angles 75 to 110°]", "Ta": "6 O (5 at 1.84 to 2.04 and 1 at 2.34 Å) [TaO₆ octahedron, uneven bonds, angles 74 to 105°]", "O1": "1 Ta at 1.84 Å and 2 Cu at 1.91 and 2.22 Å", "O2": "2 Ta at 1.94 and 2.02 Å and 1 Cu at 2.20 Å", "O3": "3 Mg (1 at 2.02, 1 at 2.22 and 1 at 2.40 Å) and 2 Ta at 2.04 and 2.34 Å", "O4": "1 Ta at 1.95 Å and 3 Mg (1 at 1.98, 1 at 2.00 and 1 at 2.10 Å)"}, "shortest_distances_of_other_pairs_Å": {"Mg–Ta": 2.96, "Mg–Mg": 2.96, "Cu–Cu": 3.1, "Ta–Ta": 3.22, "Cu–Ta": 3.44}, "lowest_mixture_of_other_formulas": [{"formula": "MgTa2O6", "space_group": "Pbcn", "share_of_atoms": 0.462, "formation_energy_eV_per_atom": -3.141, "structure_is_by_analogy": true}, {"formula": "Mg4Ta2O9", "space_group": "P-3c1", "share_of_atoms": 0.385, "formation_energy_eV_per_atom": -3.098, "structure_is_from": "the Materials Project"}, {"formula": "CuO", "space_group": "C2/c", "share_of_atoms": 0.154, "formation_energy_eV_per_atom": -0.771, "structure_is_from": "the Materials Project"}], "energy_above_that_mixture_meV_per_atom": 65}, "structure": {"cell": {"a": 18.887, "b": 5.979, "c": 5.105, "beta": 91.67}, "sites": [["Cu", "4e", 0, 0.1477, 0.25], ["Mg", "8f", 0.2282, 0.1416, 0.2453], ["Ta", "8f", 0.1155, 0.3362, 0.7335], ["O", "8f", 0.0574, 0.132, 0.5632], ["O", "8f", 0.0716, 0.3888, 0.0667], ["O", "8f", 0.1869, 0.398, 0.4492], ["O", "8f", 0.1906, 0.1453, 0.8759]], "relaxed_in": "r²SCAN", "before_relaxation": {"source": "a calculated one from the Materials Project", "space_group": "C2/c", "cell": {"a": 19.168, "b": 6.061, "c": 5.179, "beta": 92.58}, "sites": [["Cu", "4e", 0, 0.1466, 0.25], ["Mg", "8f", 0.2272, 0.144, 0.2466], ["Ta", "8f", 0.1164, 0.3386, 0.7276], ["O", "8f", 0.0572, 0.1368, 0.5594], ["O", "8f", 0.0735, 0.3922, 0.057], ["O", "8f", 0.1865, 0.397, 0.446], ["O", "8f", 0.1914, 0.1459, 0.8701]]}}, "notes_on_the_results": {"notes": ["In a separate calculation of its elastic constants at 0 K, a strain lowered the structure's energy, so it came out mechanically unstable. These values are for it undistorted.", "Through its 6 O, Cu shares edges with 2 Cu, and corners with 8 Ta. Through its 6 O, Mg shares a face with 1 Ta, edges with 6 Mg, and corners with 6 Ta. Through its 6 O, Ta shares a face with 1 Mg, edges with 2 Ta, and corners with 4 Cu and 6 Mg.", "The MgTa₂O₆ in the mixture lies 6 meV per atom below a measured form, which is in space group P4_2/mnm (COD 2002433).", "The magnetic order is undecided, since the lowest states are too close to rank with confidence.", "The band gap is direct, at Γ. Both edges of the gap belong to the minority spin. The valence bands are as high at a point near k = (0, 0.11, 0.02), to within 0.01 eV. Here k is in the reciprocal axes of the conventional cell.", "Without a U, the gap in r²SCAN of a compound with moments on an open d shell can be several times too narrow."]}, "run_times": {"relaxation_and_ground_state": ["The learned potential PET-MAD, first guess at the structure, which DFT may not use (26 atoms): 15 s on 4 vCPUs (AMD EPYC).", "r²SCAN single point, 16 runs: from 8 s (26 atoms, 75 k-points, light settings) to 34 s (52 atoms, 36 k-points, spin-polarised, light settings) on 16 vCPUs (AMD EPYC), summing to 5.4 min.", "r²SCAN relaxation (26 atoms, 75 k-points, spin-polarised, 8 steps): 25 s on 16 vCPUs (AMD EPYC).", "r²SCAN single point with band energies, 3 runs (26 atoms, spin-polarised): from 16 s (48 k-points, bands at 21 k-points) to 40 s (128 k-points, bands at 140 k-points) on 16 vCPUs (AMD EPYC), summing to 80 s.", "r²SCAN+SOC single point with band energies (26 atoms, 48 k-points, bands at 21 k-points): 46 s on 16 vCPUs (AMD EPYC).", "Together these used 2.1 vCPU-hours."]}}